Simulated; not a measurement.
{"formula": "SrBiO2Cl", "space_group": "Cmcm", "property": "spin–orbit splittings at the band edges", "method": {"name": "r²SCAN with spin–orbit coupling", "program": "dft", "known_error": "In our tests on 11 semiconductors with no atom heavier than tellurium, r²SCAN's split-off energies were typically 5% under the measured ones (in Carrier and Wei, arXiv:cond-mat/0403409), while its gaps are usually too narrow, and its spin splittings have had only one test against measurement (Sakano et al., arXiv:1205.3005)."}, "notes": ["The bands, and so the gap, were made self-consistent with spin–orbit coupling, with no atom moved.", "The crystal has an inversion, which with time reversal keeps every level twofold, so no band's spins are split.", "Coordinates of k are in the reciprocal axes of the conventional cell.", "The remaining notes are on the crystal's structure and ground state.", "With spin–orbit coupling a gap in r²SCAN is usually too narrow, so it needn't be nearer the real one than the gap without."], "structure": {"cell": {"a": 5.734, "b": 12.461, "c": 5.612}, "sites": [["Sr", "4c", 0, 0.1096, 0.25], ["Bi", "4c", 0, 0.4182, 0.25], ["O", "8e", 0.267, 0, 0], ["Cl", "4c", 0, 0.7556, 0.25]], "relaxed_in": "r²SCAN", "starting_structure": "a calculated one from the Materials Project"}, "values": {"r²SCAN_gap_without_the_coupling_eV": 3.87, "r²SCAN_gap_with_the_coupling_eV": 3.58, "valence_top_at": "zone-boundary point k = (0.5, 0.5, 0)", "conduction_bottom_at": "near k = (0.33, 0, 0)", "valence_spin_splitting_meV": 0, "valence_spin_splitting_coefficient_α_eV_Å": 0, "conduction_spin_splitting_meV": 0, "conduction_spin_splitting_coefficient_α_eV_Å": 0}, "measured": ["Measured: band gap 3.5 eV (powder)."], "ground_state": {"method": "r²SCAN", "program": "dft", "energy_above_hull_meV_per_atom": 0, "magnetic_order": "none"}, "notes_on_the_results": {"notes": ["Without the coupling, neither edge is a threefold level that lies clear of the other bands, so no split-off energy is given.", "The remaining notes are on the crystal's structure and ground state.", "Without spin–orbit coupling, a wide gap in r²SCAN of an oxide of Bi is typically within about 10% of the measured edge of absorption."]}, "run_times": {"this_property": ["r²SCAN+SOC single point with band energies (10 atoms, 48 k-points, with a search for the band edges over many further k-points): 12 s on 16 vCPUs (AMD EPYC)."]}}